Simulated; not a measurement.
{"formula": "La8PtP3Te4", "space_group": "R-3m", "property": "electric field gradients and quadrupole couplings", "method": {"name": "r²SCAN+rVV10", "program": "dft", "known_error": "In our tests on 74 crystals, none a known magnet or with a U, 83 quadrupole couplings lay typically 10% from the measured ones, but small ones can be far off, and in four salts with nearly degenerate d orbitals Fe's Mössbauer splittings were mostly 1.6 to 3 times too large."}, "notes": ["The gradients are for atoms at rest. Vzz is the tensor's principal value of largest size. A coupling is the size of eQVzz/h, for the isotope's tabulated quadrupole moment Q (Stone, IAEA, INDC(NDS)-0833, 2021). A site's number counts its element's sites in the structure's order.", "Spin–orbit coupling is left out, which can move the gradients at and beside Pt and Te. In our tests it moved some heavy elements' by next to nothing, and Bi's in Bi₂Se₃ by over half.", "The gradients are those of the magnetic state, whose order, uneven filling of the orbitals or slight distortion can give a site a gradient or an asymmetry that the structure's symmetry forbids. Where it makes a site's atoms differ, the largest is given. An NQR line leaves out the hyperfine field of that order, which would split it."], "caution": "Some of these results are doubtful; see the notes after them.", "structure": {"cell": {"a": 8.764, "c": 22.146}, "sites": [["La", "6c", 0, 0, 0.2607], ["La", "18h", 0.1675, 0.8325, 0.594], ["Pt", "3a", 0, 0, 0], ["P", "9e", 0.5, 0, 0], ["Te", "3b", 0, 0, 0.5], ["Te", "9d", 0.5, 0, 0.5]], "relaxed_in": "r²SCAN+rVV10", "starting_structure": "a calculated one from the Alexandria database"}, "values": {"sites": {"La1": {"Vzz_1e21_V_per_m2": 0.75, "asymmetry": 0.0, "Vzz_axis": "along c", "isotope": "139La", "quadrupole_coupling_size_MHz": 3.72, "highest_NQR_line_MHz": 0.797}, "La2": {"Vzz_1e21_V_per_m2": 2.42, "asymmetry": 0.05, "Vzz_axis": "along its bonds to Pt and Te", "isotope": "139La", "quadrupole_coupling_size_MHz": 12.1, "highest_NQR_line_MHz": 2.58}, "Pt": {"Vzz_1e21_V_per_m2": null}, "P": {"Vzz_1e21_V_per_m2": -0.61, "asymmetry": 0.72}, "Te1": {"Vzz_1e21_V_per_m2": 2.67, "asymmetry": 0.0}, "Te2": {"Vzz_1e21_V_per_m2": 1.47, "asymmetry": 0.57}}}, "ground_state": {"method": "r²SCAN+rVV10", "program": "dft", "energy_above_hull_meV_per_atom": 32, "magnetic_order": "ferromagnetic", "kind_of_order_is_decided_in_this_method": false}, "notes_on_the_results": {"notes": ["In 10²¹ V/m², Vzz comes out as −1.7 (asymmetry 0.00) at Pt. That isn't given as a value, since it's what is left of large parts that cancel, on which our codes have disagreed.", "At P, Te1 and Te2, a coarser mesh of k-points may change the gradient by up to a quarter, or by 0.04 × 10²¹ V/m² where it is small.", "The remaining notes are on the crystal's structure and ground state.", "The magnetic order is undecided, since a rougher run with opposed spins, which are slight within the atomic spheres, ended near or below parallel spins and wasn't followed up. DFT often gives a metal weak moments that the real one lacks, so this one's may not be real."]}, "run_times": {"this_property": ["r²SCAN+rVV10 single point with electric field gradients, 2 runs (16 atoms, spin-polarised): 63 s (6×6×6 k-mesh) and 72 s (432 k-points) on 16 vCPUs (AMD EPYC)."]}}